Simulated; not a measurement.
{"formula": "ScTaVO6", "space_group": "P4_2nm", "property": "magnetic ordering temperature, exchange couplings and magnons", "method": {"name": "r²SCAN+U (U = 1 eV on V) fit to collinear orders' energies, with a classical Monte Carlo", "program": "The DFT code and UppASD 6.0.2", "known_error": "On oxides and fluorides with a U it was mostly too low, and came within a quarter of the measured ordering temperature for 7 of 9 in our first test but only 1 of 11 in a second, where it gave 0.1 to 2 times the measured one, and it was far too high for a ferromagnetic iodide."}, "notes": ["The couplings are from the energies of collinear orders, with the relaxed crystal held. 14 runs were made, in cells of up to 36 atoms. The k-meshes have 24 to 75 points.", "The Curie–Weiss temperature is much rougher than an ordering temperature, and can have the wrong sign where couplings compete.", "A coupling's neighbours are the number of such pairs that an atom of its first site has, on average.", "With the same couplings, quantum spins S would have mean-field and Curie–Weiss temperatures (S + 1)/S times as large as these classical ones.", "With a U the couplings and magnons may still be too strong. Classical spins order too low, which can hide that in the temperature.", "The values leave out spin–orbit coupling.", "The remaining notes are on the crystal's structure and ground state.", "r²SCAN+U can choose the wrong magnetic order, or give one to a crystal that really has none.", "A U can give moments to a compound with one d electron that really has none, as it does the metal SrVO₃, and VO₂, whose ions really pair."], "structure": {"cell": {"a": 4.66, "c": 9.236}, "sites": [["Sc", "2a", 0, 0, 0], ["Ta", "2a", 0, 0, 0.3382], ["V", "2a", 0, 0, 0.6698], ["O", "4c", 0.1871, 0.1871, 0.5052], ["O", "4c", 0.201, 0.201, 0.8274], ["O", "4c", 0.2107, 0.2107, 0.1803]], "relaxed_in": "r²SCAN+U (U = 1 eV on V)", "starting_structure": "a calculated one from the Alexandria database"}, "values": {"curie_temperature_K": 5.1, "mean_field_temperature_K": 7.2, "curie_weiss_temperature_K": 7.2, "model_keeps_the_order": true, "magnon_bandwidth_meV": 7.6, "spin_wave_stiffness_meV_Å2": 12, "exchange_stiffness_pJ_per_m": 0.05, "mean_spins_with_what_they_induce_μB": {"V": 1.0}, "chief_couplings": [{"pair": "V–V", "distance_Å": 4.66, "neighbours": 4, "J_meV": 0.25}, {"pair": "V–V", "distance_Å": 5.67, "neighbours": 4, "J_meV": 0.22}, {"pair": "V–V", "distance_Å": 5.67, "neighbours": 4, "J_meV": 0.11}, {"pair": "V–V", "distance_Å": 6.59, "neighbours": 2, "J_meV": -0.23}, {"pair": "V–V", "distance_Å": 9.24, "neighbours": 2, "J_meV": 0.0}]}, "ground_state": {"method": "r²SCAN+U", "program": "dft", "energy_above_hull_meV_per_atom": 50, "magnetic_order": "ferromagnetic"}, "notes_on_the_results": {"notes": ["They are fitted to E = −Σ J e·e over pairs of unit vectors, so a positive J favours parallel spins. There are 5 couplings, out to 9.2 Å, which take in those of longer bonds. The fit has no separate term for 3 bonds within that reach, the shortest at 6.59 Å, so their couplings are either missing or taken in by others. The fit misses the energies by 0.00 meV per spin, where those energies span 1.9 meV per spin.", "All of one atom's couplings add up to: V +1.87 meV.", "In the model this order is stable against every small turn, so no spiral, canting or other order lies lower.", "The magnons are from linear spin-wave theory without anisotropy. Their stiffness is the geometric mean of three principal values that run from 8.0 to 29 meV Å²."]}, "run_times": {"this_property": ["r²SCAN+U single point, 9 runs (spin-polarised): from 22 s (18 atoms, 75 k-points) to 69 s (36 atoms, 24 k-points) on 4 vCPUs (AMD EPYC), summing to 8.1 min.", "r²SCAN+U single point, 5 runs (36 atoms, spin-polarised): from 23 s (24 k-points) to 31 s (32 k-points) on 16 vCPUs (AMD EPYC), summing to 2.2 min.", "UppASD, classical Heisenberg Monte Carlo temperature scan with the model's ground state and spin waves (2 spins and 16 couplings per cell, supercells of some thousands of spins): 18 s on 16 vCPUs (AMD EPYC).", "Together these used 72 vCPU-minutes."]}}